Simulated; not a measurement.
{"formula": "Ni3Ir", "space_group": "Pm-3m", "property": "orbital make-up of the electronic states", "method": {"name": "r²SCAN, with Löwdin's projections of the states", "program": "our DFT code", "known_error": "In our tests on 61 crystals, our DFT code and VASP agreed within 0.05 eV on a centre and 1 point on a share nine times in ten, but another choice of orbitals often changes a share by 10 to 60% of itself, and typically moves a centre by 0.1 eV, or by 0.3 for an early metal's d and 0.7 for a metal's p."}, "notes": ["Our DFT code projects the states on free atoms' orbitals, made orthogonal by Löwdin's method, and our own script averages over energy, so counts and shares are approximate.", "A shell's centre is the mean energy of the middle 80% of its filled states, over all its element's atoms, and its marks are the means around their 10% and 90% points. Its count includes its share of the bonds, so a formally empty shell has one too.", "Energies are from the Fermi level, and states are counted down to −12 eV. A shell may have gaps between its marks, so its centre is a mean and needn't be a level. Weight in a distant band can pull a mark far out, and the centre too.", "Densities of states are of both spins, and are converged to about 5%, except beside narrow peaks and in dips. Those at the Fermi level are averaged over about 0.1 eV, so beside a steep edge they take in its tail.", "The rest of the states lies in shells that aren't named, such as most elements' outer s, or in no orbital, as between the atoms. Most metals' empty p shells aren't projected on, so their neighbours' counts and shares take in part of that weight.", "These states are calculated without spin–orbit coupling, which would split Ir 5d.", "The remaining notes are on the crystal's structure and ground state.", "r²SCAN can give a metal moments that are too large, or that the real one lacks, and can choose the wrong order."], "structure": {"cell": {"a": 3.598}, "sites": [["Ni", "3c", 0, 0.5, 0.5], ["Ir", "1a", 0, 0, 0]], "relaxed_in": "r²SCAN", "starting_structure": "a calculated one from the Alexandria database"}, "values": {"filled_shells": {"Ni 3d": {"electrons_per_atom": 8.7, "centre_eV": -2.48, "lower_mark_eV": -4.7, "upper_mark_eV": -0.8}, "Ir 5d": {"electrons_per_atom": 8.1, "centre_eV": -3.37, "lower_mark_eV": -5.7, "upper_mark_eV": -0.6}}, "states_at_the_fermi_level_per_eV_per_atom": 1.36, "mean_states_per_eV_per_atom_in_ranges_from_the_fermi_level": {"−1.5 to 0 eV": 1.53, "−0.3 to 0 eV": 1.17, "0 to 0.3 eV": 1.43, "0 to 1.5 eV": 0.77}, "shares_at_the_fermi_level_percent": {"Ni 3d": 70, "Ir 5d": 23, "the rest": 7}, "states_at_the_fermi_level_per_eV_per_atom_of_its_element": {"Ni 3d": 1.28, "Ir 5d": 1.25}}, "ground_state": {"method": "r²SCAN", "program": "our DFT code", "energy_above_hull_meV_per_atom": 51, "magnetic_order": "ferromagnetic"}, "repeats": [{"of": "the analysis of the shells", "report": ["Our own script projected VASP's r²SCAN states of our DFT code's structure on free atoms' orbitals, made orthogonal by Löwdin's method, so counts and shares are approximate.", "Filled states per atom, of the shells that this analysis covers, with their centre, and in brackets their mean energies around the 10% and the 90% mark: Ni 3d, 8.7 electrons at −2.49 eV (−4.67 to −0.80); Ir 5d, 8.1 electrons at −3.38 eV (−5.72 to −0.63).", "Energies are from the Fermi level, and states are counted down to −12 eV. A shell may have gaps between its marks, and a little weight in a distant band can pull either one far out."]}, {"of": "the analysis of the Fermi level", "report": ["Our own script projected VASP's r²SCAN states of our DFT code's structure on free atoms' orbitals, made orthogonal by Löwdin's method, so counts and shares are approximate.", "States at the Fermi level, per eV and per atom of each element: Ni 3d 1.254 and Ir 5d 1.230. So the states there are 70% Ni 3d, 23% Ir 5d and 7% in other orbitals.", "All the states, of both spins, per eV and atom: 1.341 at the Fermi level. Below it they average 1.157 over 0.3 eV and 1.506 over 1.5 eV, and above it 1.416 and 0.774.", "Within 1.5 eV of the Fermi level, and averaged over about 0.1 eV, that density is highest (2.15) at the lower end of that range. It is lowest (0.28) at the upper end of that range."]}], "notes_on_the_results": {"notes": ["Within 1.5 eV of the Fermi level the density of states, per eV and atom and averaged over about 0.1 eV, is highest (2.15) at the lower end of that range. Within 1.5 eV of the Fermi level it is lowest (0.28) at the upper end of that range.", "The remaining notes are on the crystal's structure and ground state.", "Another structure of this formula, one from Alexandria in space group Pnma, lies 36 meV per atom below the crystal."]}, "run_times": {"this_property": ["Our DFT code, r²SCAN single point with density of states (4 atoms, 10×10×10 k-mesh, 18×18×18 k-mesh for the density of states, spin-polarised): 54 s on 4 vCPUs (Intel Xeon)."]}}